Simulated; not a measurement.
{"formula": "Ca3SeO6", "space_group": "R-3", "property": "large polarons", "method": {"name": "r²SCAN, by Fröhlich's model and Feynman's solution of it, from the band masses, the Born charges and the vibrations at Γ", "program": "dft", "known_error": "In our tests on six simple semiconductors and halides, the electrons' coupling lay within 20% of the value that follows from measurements in five (listed by Devreese, arXiv:cond-mat/0004497) and was half of it in CuCl (whose measured phonon we took from memory), and holes, edges of d or f bands and compounds of Pb, Bi or Po weren't tested."}, "notes": ["Spin–orbit coupling is left out. Where an edge is made of the levels of Se, other than s levels, it can change that carrier's mass severalfold, and the other values change with the mass.", "Masses are in electron masses, at the polar phonons' energy from each band edge, and α is the Fröhlich coupling. The model leaves out short-range forces, which can trap a carrier whatever its α.", "Here k is in the reciprocal vectors of the cell that is given.", "The remaining notes are on the crystal's structure and ground state.", "The gap in r²SCAN is typically 20 to 30% too narrow, by our tests."], "structure": {"cell": {"a": 9.181, "c": 10.778}, "sites": [["Ca", "18f", 0.0391, 0.2689, 0.2072], ["Se", "3a", 0, 0, 0], ["Se", "3b", 0, 0, 0.5], ["O", "18f", 0.026, 0.1716, 0.9016], ["O", "18f", 0.0264, 0.1768, 0.4063]], "relaxed_in": "r²SCAN", "starting_structure": "a calculated one from the Alexandria database"}, "values": {"electron_frohlich_coupling": 2.34, "electron_polaron_binding_meV": 178, "electron_polaron_mass_m_e": 1.3, "hole_frohlich_coupling": 5.65, "hole_polaron_binding_meV": null, "hole_polaron_mass_m_e": null, "mean_longitudinal_polar_phonon_meV": 74}, "ground_state": {"method": "r²SCAN", "program": "dft", "energy_above_hull_meV_per_atom": 28, "magnetic_order": "none"}, "notes_on_the_results": {"notes": ["ε∞ is 3.35 and ε₀ is 9.46, and 1/ε∞ − 1/ε₀, as a mean over directions, is 0.193. The longitudinal polar modes that screen most lie between 40 and 86 meV.", "Electrons, at Γ: the conductivity mass is 0.80, and α uses ⟨√m⟩² = 0.78. Summed over the polar modes, α is 2.34, and with a mean phonon of 74 meV the length √(ħ/2mω) is 8.2 Å. The polaron is bound by 178 meV, and its mass is 1.3.", "Holes, at the zone-boundary point k = (0.5, 0.5, 0): the conductivity mass is 4.6, and α uses ⟨√m⟩² = 4.5. Summed over the polar modes, α is 5.65, and with a mean phonon of 74 meV the length √(ħ/2mω) is 3.4 Å. The polaron is bound by 461 meV, and its mass is 44. With the band's anisotropy, the coupling adds to the polaron's mass, to first order, as α = 7.75 would in a round band. By direction and band, the masses run from about 1.2 to 21 or more, so one mass stands for them only roughly. The polaron's binding and mass count as no value, since so strongly coupled a carrier may well trap itself and hop, which a large polaron's model doesn't describe. Many carriers would lie further from the edge than the band was followed, so the conductivity mass and the polaron's mass are rough.", "Each band within 0.12 eV of an edge is calculated out to 0.4 Å⁻¹ from it, and interpolated smoothly between the calculated directions. The conductivity mass is from the carriers' mean squared speed in those bands, by Boltzmann's weights. Their kT is set to two fifths of the phonons' energy, so that a parabolic band's current would be carried at that energy.", "For the coupling and the range of masses, a band is taken as a parabola in each direction, which understates α and the polaron's mass where it flattens further out. Where it doesn't reach the phonons' energy, the parabola is fitted where it comes nearest to that, and is rough. In the coupling, a split-off band counts by its Boltzmann factor at 300 K, or is left out if it's over 0.04 eV away and flat in some direction. A polaron's mass is the conductivity mass times the factor that Feynman's whole solution gives for the ellipsoid that best fits its band.", "The remaining notes are on the crystal's structure and ground state.", "Another structure of this formula, one built by analogy with a form of Ca₃TeO₆, in space group P2_1/c, lies 18 meV per atom below the crystal."]}, "run_times": {"this_property": ["r²SCAN DFPT Γ-point phonons, permittivity and Born charges with their ground state (20 atoms, 54 k-points, further k-points of its own for the field's response): 35 s on 16 vCPUs (AMD EPYC).", "r²SCAN single point with band energies, 2 runs (20 atoms, 54 k-points): 16 s (bands at 77 k-points) and 20 s (bands at 189 k-points) on 16 vCPUs (AMD EPYC).", "Together these used 19 vCPU-minutes."]}}